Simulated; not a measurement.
{"formula": "Ce3AlC", "space_group": "Pm-3m", "property": "Raman spectrum", "method": {"name": "harmonic modes at Γ, from force constants by displacements in r²SCAN", "program": "The DFT code, with our own scripts for the modes and their symmetries", "known_error": "In our tests on 8 metals, half of 23 measured Raman lines were met within 2.1%, but three were 13 to 15% off."}, "notes": ["Scattering by magnons is left out.", "The k-points can move a metal's low modes far: in our tests a denser mesh raised one by half in one metal, and made a large imaginary one real in another.", "The remaining notes are on the crystal's structure and ground state.", "r²SCAN leaves the 4f electron of trivalent Ce at the Fermi level, which can make an insulator a metal. A partly filled 4f shell has several states in r²SCAN, and a calculation can end in one that is up to 0.1 eV per atom above the lowest.", "r²SCAN can give a metal moments that are too large, or that the real one lacks, and can choose the wrong order."], "structure": {"cell": {"a": 4.986}, "sites": [["Ce", "3c", 0, 0.5, 0.5], ["Al", "1a", 0, 0, 0], ["C", "1b", 0.5, 0.5, 0.5]], "relaxed_in": "r²SCAN", "starting_structure": "a calculated one from the Materials Project"}, "values": {"lines_allowed_by_symmetry": 0, "strongest_line_cm-1": null, "strongest_line_percent_of_area": null, "strongest_line_efficiency_1e-9_per_cm_per_sr": 0, "total_efficiency_1e-9_per_cm_per_sr": 0, "lines": [], "optical_modes_by_where_symmetry_allows_them": {"infrared": "3T1u", "neither Raman nor infrared": "T2u"}}, "ground_state": {"method": "r²SCAN", "program": "dft", "energy_above_hull_meV_per_atom": 0, "magnetic_order": "ferromagnetic"}, "notes_on_the_results": {"notes": ["There is no first-order Raman line. Weaker scattering by pairs of phonons isn't calculated.", "A separate calculation of its harmonic spectrum, by frozen waves, found no imaginary mode at its own wavevectors."]}, "run_times": {"this_property": ["r²SCAN finite-difference Γ-point phonons with their ground state (5 atoms, 686 k-points, spin-polarised): 63 s on 16 vCPUs (Intel Xeon)."]}}